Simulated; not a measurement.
{"formula": "Ta3WMo2", "space_group": "P4/mmm", "property": "plasma frequency and Fermi velocity", "method": {"name": "r²SCAN", "program": "The DFT code and BoltzTraP2 26.3.1", "known_error": "In our tests on 28 metals, its plasma frequencies missed the measured ones by 13% in the median and were mostly too high, most of all in the magnets Fe and FeSn, at 1.7 and 2.6 times the measured."}, "notes": ["BoltzTraP2 interpolated the bands from 1265 irreducible k-points. The sums over the Fermi surface are at 300 K, without spin–orbit coupling. The plasma frequency is Drude's, unscreened. All electrons are taken to have one mean free path λ, which isn't calculated. Correlations that make electrons heavier are left out."], "structure": {"cell": {"a": 3.219, "c": 9.664}, "sites": [["Ta", "1a", 0, 0, 0], ["Ta", "2g", 0, 0, 0.3322], ["W", "1d", 0.5, 0.5, 0.5], ["Mo", "2h", 0.5, 0.5, 0.1665]], "relaxed_in": "r²SCAN", "starting_structure": "a calculated one from the Alexandria database"}, "values": {"plasma_frequency_eV": 7.44, "rms_fermi_velocity_1e5_m_per_s": 7.28, "resistivity_times_mean_free_path_1e-16_ohm_m2": 7.3, "lowest_plasma_frequency_eV": 6.76, "highest_plasma_frequency_eV": 7.76, "resistivity_times_mean_free_path_along_best_axis_1e-16_ohm_m2": 6.7, "resistivity_times_mean_free_path_along_worst_axis_1e-16_ohm_m2": 8.88}, "ground_state": {"method": "r²SCAN", "program": "dft", "energy_above_hull_meV_per_atom": 5, "magnetic_order": "none"}, "notes_on_the_results": {"notes": ["The plasma frequency is 7.76 eV in the ab plane and 6.76 along c, with a root mean square of 7.44. On their own k-mesh, these sums have 0.67 states per eV and atom at the Fermi level.", "The resistivity times λ is 6.70 × 10⁻¹⁶ Ω m² in the ab plane and 8.88 along c, with a harmonic mean of 7.30."]}, "run_times": {"this_property": ["r²SCAN single point with band energies, 5 runs (6 atoms, 432 k-points): from 14 s (bands at 84 k-points) to 24 s (bands at 320 k-points) on 4 vCPUs (AMD EPYC), summing to 98 s.", "r²SCAN single point with band energies, 2 runs (6 atoms, 432 k-points): 6 s (bands at 480 k-points) and 14 s (bands at 1,265 k-points) on 16 vCPUs (AMD EPYC).", "BoltzTraP2, band interpolation and Boltzmann transport, 4 runs (6 atoms, 9 bands): from 15 s (84 irreducible k-points) to 25 s (1,265 irreducible k-points) on 4 vCPUs (AMD EPYC), summing to 74 s.", "Together these used 17 vCPU-minutes."]}}